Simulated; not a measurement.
{"material": "Pt3Al", "space_group": "P4/mbm (127)", "method": "Plane-wave PAW DFT in our DFT code, on a perfect, fully ordered crystal, which may really be disordered, or stable only at another pressure or temperature. The main method, r²SCAN, relaxed it at 0 K within its space group, and searched its primitive cell for a lower electronic or magnetic state. Its Fermi surface is in r²SCAN, PBEsol, LAK (the meta-GGA of Lebeda, Aschebrock and Kümmel), HSE06 and r²SCAN with spin–orbit coupling, all from that structure and any moments, with no further search. Spin–orbit coupling is left out unless it's named. The interpolated bands were cut into sheets at a row of energies, for a thermal mean at 295 K, and Chambers's formula was summed over the electrons' semiclassical orbits on them, without magnetic breakdown. Except in any section on phonons, the scattering isn't calculated. Every state is assumed to have either the same mean free path λ or the same relaxation time, whose size then cancels from the weak-field Hall coefficient. In r²SCAN, PBEsol, LAK, HSE06 and r²SCAN with spin–orbit coupling the sheets are the program's coarser ones, since the run with the usual ones failed. The Hall tensors for assumed scattering in r²SCAN, PBEsol, LAK, HSE06 and r²SCAN with spin–orbit coupling, at 295 K, and any bands' parts of them, come instead from further runs, in which our own code summed the weak-field limit of Chambers's formula over the sheets' triangles, with no orbits. Those sheets were cut at the usual accuracy, though in LAK without the program's optional refinement.", "definitions": "The Hall tensor R is that of E = (R B) × J, and is negative for electrons. Its mean is a third of its trace. The Hall density is 1/|eR|, from that mean, and counts the carriers only for a single round pocket. ρλ is the resistivity times an equal path, and its mean is that of the mean conductivity. The Hall mobility is the size of the mean R over the mean resistivity, so in an anisotropic metal it mixes directions. It's left out where the anisotropy is extreme, or puts it above the mobility for every choice of axes. The ballistic conductance is per area of the named plane. x lies along a, y in the plane of a and b, and z at right angles to both.", "tests": "Our tests, as shares of a Hall tensor's largest component (or of 0.5e-10 m³/C, if that is more), for assumed scattering: in the main method, finer meshes and sheets moved about 4,000 metals' tensors at 0 K by a median 0.3%, about one in 100 by over 10%, and the worst by 56%. Our own sum over the triangles stands in for the orbits where the usual sheets failed, where ρλ differs over tenfold between directions, or where the tensors at 0 and 295 K lie very far apart. In PBEsol, VASP with BoltzTraP2 repeated 131 cells of up to 8 atoms within a median 2.5% for equal paths and 5% for equal times, though a tenth were over about 20% off, and the worst 73%. The finer settings moved the mean transverse magnetoresistance at 100 T nm by a median 0.3% of itself and up to 20%, where it's over 0.001%. HSE06's k-mesh is twice as coarse as the others', and neither it nor the phonons' meshes were tested.", "lab_check": "Our Hall coefficients missed their lab check, which was fixed beforehand for equal paths. In 15 nonmagnetic compounds at room temperature, two of them silicides and none an aluminide, the main method's differed from the measured ones by a median 59%, with one sign wrong, and 5 of 14 elements' signs were wrong too. For equal times the compounds' differed by 57%, with no sign wrong. With the phonons' own scattering they differed by 39%, with no sign wrong, in the 14 that gave a value. Most of the measurements are of films or were read off figures, and three doubtful ones were left out. Other studies of three of our worst misses, which we looked for only afterwards, differ from those used by up to tenfold and lie nearer to ours, so these figures may overstate our errors up to twofold.", "series": ["The Al–Pt system: Hall coefficients"], "doubts": ["Some of these results are doubtful; see the notes after them."], "with_the_phonons'_scattering": "Its phonons weren't calculated, so its stability is unchecked too.", "Hall_coefficient_at_295_K_for_assumed_scattering_1e-10_m3_C": {"r²SCAN": {"equal_mean_free_paths": {"field along a": -1.65, "field along c": 0.519, "mean": -0.927}, "equal_relaxation_times": {"field along a": 1.34, "field along c": 3.25, "mean": 1.98}}, "PBEsol": {"equal_mean_free_paths": {"field along a": -2.06, "field along c": 1.11, "mean": -1.0}, "equal_relaxation_times": {"field along a": 0.988, "field along c": 3.7, "mean": 1.89}}, "LAK": {"equal_mean_free_paths": {"field along a": -1.62, "field along c": 0.447, "mean": -0.928}, "equal_relaxation_times": {"field along a": 1.27, "field along c": 3.16, "mean": 1.9}}, "HSE06": {"equal_mean_free_paths": {"field along a": -1.44, "field along c": -0.337, "mean": -1.07}, "equal_relaxation_times": {"field along a": 1.21, "field along c": 2.38, "mean": 1.6}}, "r²SCAN with spin–orbit coupling": {"equal_mean_free_paths": {"field along a": -0.838, "field along c": 1.62, "mean": -0.018}, "equal_relaxation_times": {"field along a": 2.75, "field along c": 5.46, "mean": 3.66}}}, "its_mean_for_equal_paths": {"sign": "It's within 0.05e-10 m³/C of zero in at least one method, so its sign is unsure.", "range_across_methods_1e-10_m3_C": 1.05, "as_percent_of_their_mean_size": 130.0, "equal_times_give_the_opposite_sign_in": ["r²SCAN", "PBEsol", "LAK", "HSE06"]}, "by_band_in_r²SCAN_for_equal_paths": {"about": "The bands near the Fermi level, upwards in energy, but for those with next to no part. Two that a screw axis sticks together on a face of the zone count as one.", "bands": [{"percent_of_the_conductivity": 48.2, "part_of_the_mean_Hall_coefficient_1e-10_m3_C": 2.73}, {"percent_of_the_conductivity": 51.8, "part_of_the_mean_Hall_coefficient_1e-10_m3_C": -3.66}]}, "magnetoresistance": {"about": "The rise of the resistivity in a field, in % and to no finer than 0.001, for equal paths. It depends only on the field times the path. A mean is over fields and currents along x, y and z. These values have no lab check.", "transverse_mean": {"r²SCAN": {"100 T nm": 2.9, "1000 T nm": 58.0}, "PBEsol": {"100 T nm": 2.7, "1000 T nm": 57.0}, "LAK": {"100 T nm": 2.7, "1000 T nm": 56.0}, "HSE06": {"100 T nm": 2.8, "1000 T nm": 56.0}, "r²SCAN with spin–orbit coupling": {"100 T nm": 1.9, "1000 T nm": 52.0}}, "longitudinal_mean": {"r²SCAN": {"100 T nm": 1.5, "1000 T nm": 23.0}, "PBEsol": {"100 T nm": 1.3, "1000 T nm": 22.0}, "LAK": {"100 T nm": 1.5, "1000 T nm": 23.0}, "HSE06": {"100 T nm": 1.5, "1000 T nm": 24.0}, "r²SCAN with spin–orbit coupling": {"100 T nm": 0.74, "1000 T nm": 16.0}}, "in_r²SCAN_at_100_T_nm": {"field along x": {"current along x": 1.6, "current along y": 2.5, "current along z": 2.6}, "field along y": {"current along x": 2.5, "current along y": 1.6, "current along z": 2.6}, "field along z": {"current along x": 3.5, "current along y": 3.5, "current along z": 1.3}}}, "Fermi_surface": {"r²SCAN": {"rho_lambda_1e-16_ohm_m2": {"along a": 12.7, "along c": 19.1, "mean": 14.3}, "mean_speed_1e5_m_s": 4.27, "ballistic_conductance_1e15_S_m2": {"(001)": 0.412, "(100)": 0.553, "(110)": 0.559, "(101)": 0.534, "(111)": 0.541}}, "PBEsol": {"rho_lambda_1e-16_ohm_m2": {"along a": 13.0, "along c": 19.2, "mean": 14.5}, "mean_speed_1e5_m_s": 3.99, "ballistic_conductance_1e15_S_m2": {"(001)": 0.408, "(100)": 0.543, "(110)": 0.546, "(101)": 0.525, "(111)": 0.529}}, "LAK": {"rho_lambda_1e-16_ohm_m2": {"along a": 12.6, "along c": 19.2, "mean": 14.3}, "mean_speed_1e5_m_s": 4.31, "ballistic_conductance_1e15_S_m2": {"(001)": 0.41, "(100)": 0.552, "(110)": 0.56, "(101)": 0.533, "(111)": 0.542}}, "HSE06": {"rho_lambda_1e-16_ohm_m2": {"along a": 12.7, "along c": 19.3, "mean": 14.4}, "mean_speed_1e5_m_s": 5.15, "ballistic_conductance_1e15_S_m2": {"(001)": 0.408, "(100)": 0.546, "(110)": 0.557, "(101)": 0.53, "(111)": 0.54}}, "r²SCAN with spin–orbit coupling": {"rho_lambda_1e-16_ohm_m2": {"along a": 14.3, "along c": 21.4, "mean": 16.1}, "mean_speed_1e5_m_s": 3.7, "ballistic_conductance_1e15_S_m2": {"(001)": 0.362, "(100)": 0.484, "(110)": 0.5, "(101)": 0.468, "(111)": 0.484}}}, "at_0_K": {"Hall_coefficient_1e-10_m3_C": {"r²SCAN": {"equal_mean_free_paths": {"field along a": -1.06, "field along c": 0.126, "mean": -0.664}, "equal_relaxation_times": {"field along a": 1.42, "field along c": 2.96, "mean": 1.93}}}, "largest_change_of_a_component_with_finer_meshes_and_sheets_in_r²SCAN": {"equal_mean_free_paths": {"1e-10_m3_C": 0.004, "percent_of_the_largest_component": 0.3}, "equal_relaxation_times": {"1e-10_m3_C": 0.014, "percent_of_the_largest_component": 0.5}}}, "copper_calculated_likewise": {"Hall_coefficient_at_295_K_1e-10_m3_C": {"with_the_phonons'_scattering": {"r²SCAN": -0.399, "PBEsol": -0.389, "RPBE": -0.477}, "equal_mean_free_paths": {"r²SCAN": -0.357, "PBEsol": -0.358, "LAK": -0.35, "HSE06": -0.375}, "equal_relaxation_times": {"r²SCAN": -0.452, "PBEsol": -0.453, "LAK": -0.444, "HSE06": -0.472}}, "transverse_magnetoresistance_at_100_T_nm_percent": {"r²SCAN": 0.027, "PBEsol": 0.027, "LAK": 0.027, "HSE06": 0.028}}, "structure_in_r²SCAN": {"conventional_cell": {"lengths_A": [5.4735, 5.4735, 7.8802], "angles_deg": [90.0, 90.0, 90.0]}, "primitive_vectors_A": [[5.4735, 0.0, 0.0], [0.0, 5.4735, 0.0], [0.0, 0.0, 7.8802]], "fractional_sites": [["Pt", 0.0, 0.0, 0.246], ["Pt", 0.5, 0.5, 0.754], ["Pt", 0.0, 0.0, 0.754], ["Pt", 0.5, 0.5, 0.246], ["Pt", 0.1892, 0.6892, 0.0], ["Pt", 0.8108, 0.3108, 0.0], ["Pt", 0.3108, 0.1892, 0.0], ["Pt", 0.6892, 0.8108, 0.0], ["Pt", 0.2631, 0.7631, 0.5], ["Pt", 0.7369, 0.2369, 0.5], ["Pt", 0.2369, 0.2631, 0.5], ["Pt", 0.7631, 0.7369, 0.5], ["Al", 0.0, 0.5, 0.2636], ["Al", 0.5, 0.0, 0.2636], ["Al", 0.5, 0.0, 0.7364], ["Al", 0.0, 0.5, 0.7364]]}, "notes_on_the_results": {"doubts": ["In HSE06 the program warned of a possible lower state, with a gap or unpaired spins, though true metals can get that warning too. None was searched for.", "The mean Hall coefficient's sign depends on the scattering: r²SCAN's for equal paths is the opposite of that for equal times, and so may be wrong.", "In r²SCAN its bands' parts of the mean Hall coefficient for equal paths nearly cancel, so unequal scattering could change even its sign."]}, "run_times": ["r²SCAN relaxation of the crystal, with a search for lower electronic states, in our DFT code (16 atoms): 164 s on 32 vCPUs (AMD EPYC).", "r²SCAN Fermi sheets at 295 K, with their orbits in a magnetic field, in our DFT code, in which at least one calculation stopped for want of memory: 144 s on 16 vCPUs (AMD EPYC).", "r²SCAN Fermi sheets at 295 K, with their orbits in a magnetic field, in our DFT code (16 atoms): 48 s on 16 vCPUs (AMD EPYC).", "r²SCAN Fermi sheets at 0 K, with their orbits in a magnetic field, in our DFT code, 2 runs (16 atoms): 39 to 108 s each on 16 vCPUs (AMD EPYC, Intel Xeon).", "PBEsol Fermi sheets at 295 K, with their orbits in a magnetic field, in our DFT code, in which at least one calculation stopped for want of memory: 122 s on 16 vCPUs (Intel Xeon).", "PBEsol Fermi sheets at 295 K, with their orbits in a magnetic field, in our DFT code (16 atoms): 76 s on 16 vCPUs (Intel Xeon).", "LAK Fermi sheets at 295 K, with their orbits in a magnetic field, in our DFT code, in which at least one calculation stopped for want of memory: 177 s on 16 vCPUs (Intel Xeon).", "LAK Fermi sheets at 295 K, with their orbits in a magnetic field, in our DFT code (16 atoms): 46 s on 16 vCPUs (AMD EPYC).", "HSE06 Fermi sheets at 295 K, with their orbits in a magnetic field, in our DFT code, in which at least one calculation stopped for want of memory: 161 s on 16 vCPUs (AMD EPYC).", "HSE06 Fermi sheets at 295 K, with their orbits in a magnetic field, in our DFT code (16 atoms): 48 s on 16 vCPUs (AMD EPYC).", "r²SCAN with spin–orbit coupling Fermi sheets at 295 K, with their orbits in a magnetic field, in our DFT code, in which at least one calculation stopped for want of memory: 277 s on 16 vCPUs (Intel Xeon).", "r²SCAN with spin–orbit coupling Fermi sheets at 295 K, with their orbits in a magnetic field, in our DFT code (16 atoms): 96 s on 16 vCPUs (Intel Xeon).", "r²SCAN Fermi sheets at 295 K, for the sum over their triangles, in our DFT code (16 atoms): 233 s on 16 vCPUs (AMD EPYC).", "PBEsol Fermi sheets at 295 K, for the sum over their triangles, in our DFT code, 2 runs (16 atoms): 35 to 175 s each on 16 vCPUs (AMD EPYC).", "LAK Fermi sheets at 295 K, for the sum over their triangles, in our DFT code (16 atoms): 118 s on 16 vCPUs (Intel Xeon).", "HSE06 Fermi sheets at 295 K, for the sum over their triangles, in our DFT code, 2 runs (16 atoms): 125 to 668 s each on 16 vCPUs (Intel Xeon).", "r²SCAN with spin–orbit coupling Fermi sheets at 295 K, for the sum over their triangles, in our DFT code, 2 runs (16 atoms): 183 to 690 s each on 16 vCPUs (Intel Xeon)."]}